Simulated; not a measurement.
{"formula": "YCu5", "space_group": "P6/mmm", "property": "optical response and colour of a metal", "method": {"name": "r²SCAN", "program": "dft", "known_error": "In our tests on 21 metals, its reflectance near 633 nm missed the measured one by 4 percentage points in the median, but by 19 to 28 in copper, TiN and AuAl₂, and in an earlier test by 38 in VN."}, "notes": ["The spectrum is that of independent particles, without local fields or spin–orbit coupling. The free electrons' damping isn't calculated, but taken as 0.1 eV. The transitions between bands are smeared by 0.1 eV, and their lifetimes, which would smooth peaks and dips, are left out.", "A reflectance is a flat surface's at normal incidence, and the colour is that of its mirror reflection in daylight. They and ε are means over polarisations. The film is free-standing and has that mean ε, and the sunlight is AM1.5G. The sphere is far smaller than the wavelength, and a value for a range is a mean over photon energy.", "r²SCAN puts the filled d bands of Cu too high, so any transitions from them begin too low, in a true metal by some tenths of an eV.", "The lowest plasmon is taken as the first energy at which ε₁ rises through zero with an ε₂ under 2, or under 5 if that zero is sharp. The strongest peak of energy loss can lie far higher. Over 8 eV ε₁ often grazes zero, so the plasmon can be many eV wide, and another zero could have counted. Its energy hasn't been tested against measurement."], "caution": "The crystal's structure or ground state is in some doubt; see the notes after the results.", "values": {"unscreened_plasma_energy_of_free_electrons_eV": 6.05, "least_unscreened_plasma_energy_over_polarisations_eV": 4.9, "polarisation_of_plasmon_and_onset": "along c", "lowest_plasmon_eV": 12.47, "interband_onset_eV": null, "reflectance_percent": {"450 nm": 51, "550 nm": 62, "633 nm": 67, "650 nm": 69}, "permittivity_at_633_nm": {"ε1": -8.7, "ε2": 10}, "interband_ε2": {"0.5 eV": 84, "0.75 eV": 60, "1 eV": 29, "1.25 eV": 18, "1.5 eV": 11, "2 eV": 9.7, "3 eV": 8.5, "5 eV": 5.9}, "plasmonic_quality_−ε1/ε2_at_633_nm": 0.87, "colour_CIELAB": {"L*": 83, "a*": 1, "b*": 10, "C*": 10}, "sunlight_absorbed_by_an_opaque_piece_percent": 28, "daylight_through_a_10_nm_film_percent": 38, "width_of_hyperbolic_range_eV": 0.0, "absorption_of_a_small_sphere_in_water_um2_per_um3": {"400 to 700 nm": 27, "700 to 1350 nm": 3.4}, "mean_interband_ε2_from_800_to_2500_nm": 38}, "structure": {"cell": {"a": 4.999, "c": 4.032}, "sites": [["Y", "1a", 0, 0, 0], ["Cu", "2c", "1/3", "2/3", 0], ["Cu", "3g", 0.5, 0, 0.5]], "relaxed_in": "r²SCAN", "starting_structure": "a measured one from the Crystallography Open Database"}, "ground_state": {"method": "r²SCAN", "program": "dft", "energy_above_hull_meV_per_atom": 0, "magnetic_order": "none"}, "notes_on_the_results": {"notes": ["The free electrons' plasma energy is 6.05 eV (4.9 across c and 7.9 along c). The plasmon is given for light polarised along c, where the crystal conducts best. That polarisation's ε₁ first rises through zero at 3.94 eV, but with an ε₂ of 4.6 that is too damped to count as a plasmon. With such a loss a zero counts only if its width is under a fifth of its energy, and this one's is 2.04 eV. The lowest zero that is sharp, or has little loss, is the plasmon at 12.47 eV.", "Up to 8 eV, the mean ε₂ of the transitions between bands has a local peak of 7.3 at 4.4 eV. For light polarised along c, the ε₂ of the transitions between bands is already over 1 at 0.3 eV, the lowest energy that is looked at, so no onset is given. A clear window, in which it stays under 1 just above the plasmon, is looked for only where the plasmon lies under 5 eV.", "At 633 nm, by axis, ε is −7.1 + 12i across c and −12 + 5.9i along c. Depending on the polarisation, it reflects 60% across c and 79% along c, a contrast of 19 points.", "Between 0.5 and 5 eV, a small sphere of it in water absorbs with its most prominent peak at 3.64 eV, where its cross-section for each volume is 62 μm² per μm³ and ε is −1.6 + 4.1i for the polarisation that absorbs most. By 5 eV that cross-section has risen further, to 84. The sphere's plasmon needs ε₁ near −3.5 and a small ε₂.", "From 3.95 eV to 4.51 eV, ε₁ is negative for one polarisation and positive for another, and that is the widest of several such stretches. But to count as hyperbolic it has to be larger in size than ε₂ in both, and no such range is 0.05 eV wide. Within that stretch it comes nearest at 4.06 eV, where ε is −0.91 + 6.0i across c and 0.76 + 4.8i along c.", "The remaining notes are on the crystal's structure and ground state.", "Learned potentials relaxed some other structures of this formula and put them higher, and DFT didn't calculate them, so one may still be lower."]}, "run_times": {"this_property": ["r²SCAN single point with independent-particle optics (6 atoms, 891 k-points, 33 empty bands): 8.7 min on 4 vCPUs (AMD EPYC)."]}}